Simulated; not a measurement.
{"material": "Bi(0001) on NiGe(011) (MnP structure)", "family": "metal films on silicides and a germanide", "design": {"metal": "Bi(0001)", "substrate": "NiGe(011)"}, "interface": "Bi(0001) on NiGe(011) (MnP structure)", "metal_structure": "α-arsenic", "model": "A clean film on a clean face, at 0 K. It is strained to a common cell with at least six of its atoms to a layer, and never to a smaller one or a multiple of that, even where the two lattices match, so it usually meets the face at many different sites. The work of adhesion is the work to part them, or twice the metal's surface energy if that is less. The contact angle follows from it by the Young–Dupré equation.", "method": "r²SCAN+rVV10 with PAW at 450 eV, in the DFT code. The learned potential PET-MAD searched for the face's reconstruction and the film's placing, and DFT relaxed the lowest that it found, with the ceramic's lower half held and the film's outer layers rigid. There is no dipole correction. Each material's crystal and surface energy, and an insulator's band edges, were calculated once beforehand, and aren't among this design's timed runs.", "check_against_measurements": {"summary": "No measurement of wetting was found for these crystals, so the values are unchecked. On insulating oxides and halides, the same method's changes were 0.73 J/m² off, against 0.84 for predicting none.", "properties": {}}, "warnings": ["There is no spin–orbit coupling, which weakens the bonds of metallic bismuth, and lowers the conduction edge of a compound of lead or bismuth."], "caution": "Some of these results are doubtful; see the notes after them.", "work_of_adhesion_J_per_m2": 0.62, "work_to_part_J_per_m2": 1.01, "work_to_part_before_sides_relax_J_per_m2": 1.64, "work_to_part_by_PET_MAD_J_per_m2": 0.49, "given_back_as_sides_relax_J_per_m2": {"film": 0.56, "ceramic": 0.07}, "contact_angle_degrees": 0, "metal_surface_energy_J_per_m2": 0.31, "ceramic_surface_energy_mean_of_both_faces_J_per_m2": 1.6, "first_layer_above_highest_ceramic_atom_angstrom": 1.56, "first_layer_to_nearest_ceramic_atom": {"Bi–Ge": {"least_angstrom": 2.81, "mean_angstrom": 3.07, "film_atoms": 8, "film_atoms_near_the_least": 5, "near_means_within_angstrom": 0.35}, "Bi–Ni": {"least_angstrom": 2.6, "mean_angstrom": 2.86, "film_atoms": 8, "film_atoms_near_the_least": 7, "near_means_within_angstrom": 0.35}}, "in_the_top_angstrom_of_a_cell_of_the_bare_face": "2 Ge and 2 Ni", "area_angstrom2": 142.6, "film_principal_strains": [0.0641, -0.0536], "angle_as_laid_between_film_shortest_in_plane_bond_and_face_shortest_repeat_degrees": 10.3, "k_mesh": [3, 2, 1], "crystals": ["NiGe is indexed in Pnma, with a = 5.301 Å, b = 3.433 Å, c = 5.782 Å, as DFT relaxed it. It started from the Crystallography Open Database's entry 9008935, which PET-MAD relaxed first.", "Bi is indexed in R-3m, with a = 4.521 Å, c = 12.034 Å, as DFT relaxed it. It started from the Crystallography Open Database's entry 9009658, which PET-MAD relaxed first."], "structure_relaxed_by_PET_MAD": {"cell_angstrom": [[5.301, 6.724, 0.0], [-10.602, 13.449, 0.0], [0.0, 0.0, 30.752]], "elements": ["Ge", "Ge", "Ge", "Ge", "Ge", "Ge", "Ge", "Ge", "Ni", "Ni", "Ni", "Ni", "Ni", "Ni", "Ni", "Ni", "Ni", "Ni", "Ni", "Ni", "Ni", "Ni", "Ni", "Ni", "Ge", "Ge", "Ge", "Ge", "Ge", "Ge", "Ge", "Ge", "Ge", "Ge", "Ge", "Ge", "Ge", "Ge", "Ge", "Ge", "Ni", "Ni", "Ni", "Ni", "Ni", "Ni", "Ni", "Ni", "Ni", "Ni", "Ni", "Ni", "Ni", "Ni", "Ni", "Ni", "Ge", "Ge", "Ge", "Ge", "Ge", "Ge", "Ge", "Ge", "Ge", "Ge", "Ge", "Ge", "Ge", "Ge", "Ge", "Ge", "Ni", "Ni", "Ni", "Ni", "Ni", "Ni", "Ni", "Ni", "Ni", "Ni", "Ni", "Ni", "Ni", "Ni", "Ni", "Ni", "Ge", "Ge", "Ge", "Ge", "Ge", "Ge", "Ge", "Ge", "Bi", "Bi", "Bi", "Bi", "Bi", "Bi", "Bi", "Bi", "Bi", "Bi", "Bi", "Bi", "Bi", "Bi", "Bi", "Bi", "Bi", "Bi", "Bi", "Bi", "Bi", "Bi", "Bi", "Bi", "Bi", "Bi", "Bi", "Bi", "Bi", "Bi", "Bi", "Bi", "Bi", "Bi", "Bi", "Bi", "Bi", "Bi", "Bi", "Bi", "Bi", "Bi", "Bi", "Bi", "Bi", "Bi", "Bi", "Bi"], "positions_angstrom": [[-0.943, 12.922, 5.501], [-6.244, 12.922, 5.501], [4.358, 6.198, 5.501], [-0.943, 6.198, 5.501], [-1.707, 9.56, 5.5], [-7.008, 9.56, 5.5], [-7.008, 16.284, 5.5], [-1.707, 2.836, 5.5], [-5.33, 8.204, 6.398], [-5.33, 14.928, 6.398], [-0.029, 1.479, 6.398], [-0.029, 8.204, 6.398], [-2.621, 11.566, 6.398], [-7.922, 11.566, 6.398], [2.68, 4.841, 6.398], [-2.621, 4.841, 6.398], [-0.074, 10.911, 6.594], [-5.375, 10.911, 6.594], [-5.375, 17.635, 6.594], [-0.074, 4.187, 6.594], [-2.576, 7.549, 6.593], [-2.576, 14.273, 6.593], [-7.877, 14.273, 6.593], [2.724, 7.549, 6.593], [-4.301, 12.902, 7.316], [-9.602, 12.902, 7.316], [1.0, 6.178, 7.316], [-4.301, 6.178, 7.316], [-3.65, 9.54, 7.316], [-3.65, 16.264, 7.316], [1.65, 2.815, 7.316], [1.65, 9.54, 7.316], [-1.036, 7.744, 8.42], [-1.036, 14.469, 8.42], [-6.336, 14.469, 8.42], [4.265, 7.744, 8.42], [-1.615, 11.106, 8.421], [-6.916, 11.106, 8.421], [-6.916, 17.831, 8.421], [-1.615, 4.382, 8.421], [-5.272, 9.715, 9.187], [-5.272, 16.44, 9.187], [0.029, 2.991, 9.187], [0.029, 9.715, 9.187], [-2.679, 13.078, 9.187], [-7.98, 13.078, 9.187], [2.622, 6.353, 9.187], [-2.679, 6.353, 9.187], [-0.033, 12.55, 9.508], [-5.324, 12.547, 9.527], [-5.327, 19.269, 9.507], [-0.035, 5.828, 9.506], [-2.629, 9.174, 9.507], [-2.611, 15.915, 9.517], [-7.927, 15.906, 9.531], [2.674, 9.175, 9.522], [-4.248, 7.758, 10.363], [-4.233, 14.496, 10.306], [-9.568, 14.485, 10.349], [1.034, 7.76, 10.364], [-3.69, 11.126, 10.338], [-3.704, 17.857, 10.314], [1.586, 4.414, 10.276], [1.608, 11.138, 10.288], [-1.024, 9.416, 11.379], [-6.305, 9.409, 11.383], [-6.291, 16.115, 11.394], [-0.991, 2.674, 11.397], [-1.618, 12.786, 11.398], [-6.943, 12.768, 11.378], [3.669, 6.042, 11.35], [-1.608, 6.062, 11.381], [-5.234, 11.407, 12.165], [-5.236, 18.12, 12.156], [0.088, 4.656, 12.151], [0.098, 11.401, 12.104], [-2.695, 8.037, 12.178], [-2.704, 14.767, 12.165], [-8.016, 14.755, 12.151], [2.599, 8.031, 12.154], [0.008, 7.407, 12.493], [-5.27, 7.391, 12.452], [-5.294, 14.125, 12.335], [-0.034, 0.682, 12.46], [-2.631, 10.794, 12.414], [-7.949, 10.771, 12.361], [2.649, 4.021, 12.276], [-2.627, 4.048, 12.316], [-4.341, 9.445, 13.186], [-4.33, 16.144, 13.207], [1.001, 2.697, 13.244], [0.974, 9.447, 13.176], [-3.613, 12.817, 13.202], [-8.904, 12.788, 13.183], [1.729, 6.002, 13.221], [-3.552, 6.029, 13.254], [1.793, 10.534, 15.698], [-0.908, 7.155, 15.197], [-5.687, 7.835, 15.333], [-2.723, 11.176, 15.572], [-7.285, 12.068, 15.502], [-5.065, 15.524, 15.81], [-9.308, 16.347, 15.983], [-6.85, 20.297, 14.96], [-0.919, 4.714, 17.113], [1.522, 7.837, 17.049], [-3.177, 8.474, 17.006], [-0.358, 12.084, 17.278], [-4.801, 12.704, 17.304], [-2.437, 16.261, 17.1], [-6.759, 17.875, 16.961], [-9.418, 13.53, 17.245], [-0.961, 1.737, 19.628], [1.689, 5.099, 19.628], [-2.949, 5.94, 19.628], [-0.299, 9.302, 19.628], [-4.937, 10.143, 19.628], [-2.286, 13.505, 19.628], [-6.925, 14.346, 19.628], [-4.274, 17.708, 19.628], [2.131, 10.143, 21.24], [-0.52, 6.78, 21.24], [-5.158, 7.621, 21.24], [-2.507, 10.983, 21.24], [-7.146, 11.824, 21.24], [-4.495, 15.186, 21.24], [-9.133, 16.027, 21.24], [-6.483, 19.389, 21.24], [-0.74, 4.259, 23.639], [1.91, 7.621, 23.639], [-2.728, 8.462, 23.639], [-0.078, 11.824, 23.639], [-4.716, 12.664, 23.639], [-2.066, 16.027, 23.639], [-6.704, 16.867, 23.639], [-9.354, 13.505, 23.639], [-0.961, 1.737, 25.252], [1.689, 5.099, 25.252], [-2.949, 5.94, 25.252], [-0.299, 9.302, 25.252], [-4.937, 10.143, 25.252], [-2.286, 13.505, 25.252], [-6.925, 14.346, 25.252], [-4.274, 17.708, 25.252]]}, "structure_relaxed_by_DFT": {"cell_angstrom": [[5.301, 6.724, 0.0], [-10.602, 13.449, 0.0], [0.0, 0.0, 30.752]], "elements": ["Ge", "Ge", "Ge", "Ge", "Ge", "Ge", "Ge", "Ge", "Ni", "Ni", "Ni", "Ni", "Ni", "Ni", "Ni", "Ni", "Ni", "Ni", "Ni", "Ni", "Ni", "Ni", "Ni", "Ni", "Ge", "Ge", "Ge", "Ge", "Ge", "Ge", "Ge", "Ge", "Ge", "Ge", "Ge", "Ge", "Ge", "Ge", "Ge", "Ge", "Ni", "Ni", "Ni", "Ni", "Ni", "Ni", "Ni", "Ni", "Ni", "Ni", "Ni", "Ni", "Ni", "Ni", "Ni", "Ni", "Ge", "Ge", "Ge", "Ge", "Ge", "Ge", "Ge", "Ge", "Ge", "Ge", "Ge", "Ge", "Ge", "Ge", "Ge", "Ge", "Ni", "Ni", "Ni", "Ni", "Ni", "Ni", "Ni", "Ni", "Ni", "Ni", "Ni", "Ni", "Ni", "Ni", "Ni", "Ni", "Ge", "Ge", "Ge", "Ge", "Ge", "Ge", "Ge", "Ge", "Bi", "Bi", "Bi", "Bi", "Bi", "Bi", "Bi", "Bi", "Bi", "Bi", "Bi", "Bi", "Bi", "Bi", "Bi", "Bi", "Bi", "Bi", "Bi", "Bi", "Bi", "Bi", "Bi", "Bi", "Bi", "Bi", "Bi", "Bi", "Bi", "Bi", "Bi", "Bi", "Bi", "Bi", "Bi", "Bi", "Bi", "Bi", "Bi", "Bi", "Bi", "Bi", "Bi", "Bi", "Bi", "Bi", "Bi", "Bi"], "positions_angstrom": [[-0.943, 12.922, 5.501], [-6.244, 12.922, 5.501], [4.358, 6.198, 5.501], [-0.943, 6.198, 5.501], [-1.707, 9.56, 5.5], [-7.008, 9.56, 5.5], [-7.008, 16.284, 5.5], [-1.707, 2.836, 5.5], [-5.33, 8.204, 6.398], [-5.33, 14.928, 6.398], [-0.029, 1.479, 6.398], [-0.029, 8.204, 6.398], [-2.621, 11.566, 6.398], [-7.922, 11.566, 6.398], [2.68, 4.841, 6.398], [-2.621, 4.841, 6.398], [-0.074, 10.911, 6.594], [-5.375, 10.911, 6.594], [-5.375, 17.635, 6.594], [-0.074, 4.187, 6.594], [-2.576, 7.549, 6.593], [-2.576, 14.273, 6.593], [-7.877, 14.273, 6.593], [2.724, 7.549, 6.593], [-4.301, 12.902, 7.316], [-9.602, 12.902, 7.316], [1.0, 6.178, 7.316], [-4.301, 6.178, 7.316], [-3.65, 9.54, 7.316], [-3.65, 16.264, 7.316], [1.65, 2.815, 7.316], [1.65, 9.54, 7.316], [-1.036, 7.744, 8.42], [-1.036, 14.469, 8.42], [-6.336, 14.469, 8.42], [4.265, 7.744, 8.42], [-1.615, 11.106, 8.421], [-6.916, 11.106, 8.421], [-6.916, 17.831, 8.421], [-1.615, 4.382, 8.421], [-5.272, 9.715, 9.187], [-5.272, 16.44, 9.187], [0.029, 2.991, 9.187], [0.029, 9.715, 9.187], [-2.679, 13.078, 9.187], [-7.98, 13.078, 9.187], [2.622, 6.353, 9.187], [-2.679, 6.353, 9.187], [-0.026, 12.523, 9.515], [-5.328, 12.533, 9.53], [-5.327, 19.246, 9.518], [-0.022, 5.799, 9.506], [-2.623, 9.172, 9.496], [-2.623, 15.893, 9.504], [-7.918, 15.908, 9.506], [2.662, 9.158, 9.484], [-4.25, 7.77, 10.294], [-4.24, 14.488, 10.318], [-9.561, 14.496, 10.278], [1.052, 7.75, 10.311], [-3.716, 11.11, 10.364], [-3.696, 17.838, 10.357], [1.586, 4.387, 10.361], [1.602, 11.111, 10.34], [-1.017, 9.369, 11.336], [-6.325, 9.404, 11.376], [-6.29, 16.122, 11.414], [-1.048, 2.672, 11.316], [-1.668, 12.746, 11.336], [-6.967, 12.762, 11.392], [3.625, 5.958, 11.365], [-1.66, 5.993, 11.333], [-5.281, 11.334, 12.258], [-5.227, 18.083, 12.214], [0.021, 4.628, 12.189], [0.02, 11.352, 12.153], [-2.68, 7.955, 12.153], [-2.683, 14.716, 12.23], [-8.052, 14.764, 12.086], [2.602, 7.981, 12.164], [-0.011, 7.362, 12.325], [-5.298, 7.412, 12.311], [-5.303, 14.111, 12.316], [-0.068, 0.649, 12.286], [-2.619, 10.775, 12.421], [-7.947, 10.793, 12.448], [2.62, 4.006, 12.434], [-2.65, 4.045, 12.405], [-4.227, 9.33, 13.331], [-4.291, 16.085, 13.308], [0.858, 2.642, 13.225], [0.971, 9.366, 13.258], [-3.708, 12.746, 13.331], [-8.988, 12.862, 13.285], [1.65, 6.033, 13.34], [-3.72, 6.025, 13.304], [3.631, 10.913, 14.934], [-1.123, 7.395, 14.71], [-6.593, 7.375, 14.562], [-1.165, 10.819, 14.724], [-6.501, 11.432, 14.775], [-4.555, 15.663, 16.074], [-7.415, 16.798, 14.97], [-6.705, 21.075, 14.668], [0.86, 4.404, 16.754], [1.355, 7.4, 16.53], [-3.658, 8.917, 16.141], [1.199, 12.491, 16.318], [-3.951, 12.54, 16.199], [-1.532, 16.053, 16.956], [-5.562, 18.84, 16.613], [-8.3, 13.658, 15.893], [0.216, 1.791, 19.203], [2.866, 5.153, 19.203], [-1.772, 5.994, 19.203], [0.879, 9.356, 19.203], [-3.76, 10.197, 19.203], [-1.109, 13.559, 19.203], [-5.747, 14.4, 19.203], [-3.097, 17.762, 19.203], [3.308, 10.197, 20.816], [0.658, 6.834, 20.816], [-3.98, 7.675, 20.816], [-1.33, 11.037, 20.816], [-5.968, 11.878, 20.816], [-3.318, 15.24, 20.816], [-7.956, 16.081, 20.816], [-5.306, 19.443, 20.816], [0.437, 4.313, 23.214], [3.087, 7.675, 23.214], [-1.551, 8.516, 23.214], [1.099, 11.878, 23.214], [-3.539, 12.718, 23.214], [-0.888, 16.081, 23.214], [-5.527, 16.921, 23.214], [-8.177, 13.559, 23.214], [0.216, 1.791, 24.827], [2.866, 5.153, 24.827], [-1.772, 5.994, 24.827], [0.879, 9.356, 24.827], [-3.76, 10.197, 24.827], [-1.109, 13.559, 24.827], [-5.747, 14.4, 24.827], [-3.097, 17.762, 24.827]]}, "work_of_adhesion_is_capped": "The calculated work to part is larger than the metal's own work of cohesion, so the work of adhesion is the latter. The work to part is the interface's, and a margin of under about 0.1 J/m² doesn't settle which would break first.", "notes_on_the_results": {"warnings": ["The first layer's atoms have moved sideways against one another by 1.2 Å in rms, so that layer has turned or rearranged under the rest of the film, and the results are for that structure. In PET-MAD this placing takes 0.49 J/m² to part, against a median of 0.49 for all 16.", "Relaxed from where they part, the two sides would give 1.20 J/m². The work to part is less, since a side lies lower when it's relaxed as it was first made."]}, "run_times": ["search of a film's placings with PET-MAD (144 atoms): 107 s on 16 vCPUs (AMD EPYC).", "r²SCAN+rVV10 relaxation of a slab, 7 runs (48 to 144 atoms): 45 to 4,937 s each on 16 vCPUs (AMD EPYC, Intel Xeon)."]}